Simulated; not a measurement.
{"formula": "GaMo4Se8", "space_group": "F-43m", "property": "band gap", "method": {"name": "HSE06, without phonons or spin–orbit coupling", "program": "dft", "known_error": "We have no test on such magnets, and in our tests on 44 magnetic insulators of 3d metals HSE06 missed the measured gap by 0.7 eV on average."}, "notes": ["The least direct gap is taken within one spin.", "An atomic sphere holds only a third to three quarters of a 4d or 5d ion's spin.", "The remaining notes are on the crystal's structure and ground state.", "r²SCAN can choose the wrong magnetic order, or give one to a crystal that really has none."], "caution": "Some of these results are doubtful; see the notes after them.", "structure": {"cell": {"a": 10.252}, "sites": [["Ga", "4a", 0, 0, 0], ["Mo", "16e", 0.4007, 0.4007, 0.4007], ["Se", "16e", 0.1361, 0.1361, 0.1361], ["Se", "16e", 0.6352, 0.6352, 0.6352]], "relaxed_in": "r²SCAN", "starting_structure": "a measured one from the Crystallography Open Database"}, "values": {"band_gap_eV": 1.04, "gap_type": "indirect", "valence_top_at": "X", "conduction_bottom_at": "Γ", "least_direct_gap_eV": 1.13, "least_direct_gap_at": "X", "sizes_of_the_largest_moments_within_atomic_spheres_μB": {"Mo": 0.21}}, "ground_state": {"method": "r²SCAN", "program": "dft", "energy_above_hull_meV_per_atom": 13, "band_gap_eV": 0.41, "magnetic_order": "ferromagnetic", "kind_of_order_is_decided_in_this_method": false}, "notes_on_the_results": {"notes": ["Both edges belong to the minority spin.", "HSE06 can hold up moments and open a false gap in a compound of a 4d or 5d metal that is really a metal, as many ruthenates and molybdates are.", "The remaining notes are on the crystal's structure and ground state.", "The magnetic order is undecided, since the lowest states are too close to rank with confidence.", "A distortion to a lower symmetry strains the crystal by up to 1.2% and shifts atoms by up to 0.06 Å, which is averaged out in the structure that is given."]}, "run_times": {"this_property": ["HSE06 single point with band energies, 2 runs (13 atoms, 3×3×3 k-mesh, bands at 5 k-points, spin-polarised): 2.1 to 9.1 min each on 16 vCPUs.", "PBEsol+U single point (13 atoms, 2×2×2 k-mesh, spin-polarised): 44 s on 4 vCPUs (Intel Xeon).", "PBEsol+U single point (13 atoms, 2×2×2 k-mesh, spin-polarised): 11 s on 16 vCPUs (Intel Xeon).", "PBEsol+U search for the lowest filling of the orbitals (13 atoms, 2×2×2 k-mesh, spin-polarised, light settings): 1.8 min on 4 vCPUs (Intel Xeon).", "Together these used 3.2 vCPU-hours."]}}